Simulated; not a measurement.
{"step": "SiH2OH* → SiH2* + OH*", "face": "Ru(10-15)", "about": "Part of a network of reactions for the thermal atomic layer deposition of Ru on itself. The slab was cut from the crystal at rev-vdW-DF2's lattice (a = 2.711, c = 4.276 Å), and is 7.2 Å thick, with its lowest 50% of atoms held. It has narrow (0001) terraces, between steps of both close-packed sorts. In rev-vdW-DF2's tests of this slab with Cl, CO and an adatom, a finer k-mesh than the energies' moved an energy of adsorption by up to 0.01 eV (0.6%), a wider cell (where the site was the same) by 0.01 eV (0.6%), and more held layers by 0.13 eV (7.0%), where the percentages are of those energies' mean size.", "method": "Plane-wave PAW DFT in our DFT code. rev-vdW-DF2 made the structures and vibrations, from starts that learned potentials proposed, and r²SCAN+rVV10, optB88-vdW and RPBE are single points on those structures. optB88-vdW is close kin to rev-vdW-DF2, so their agreement shows little, and RPBE has no dispersion, so it binds large fragments too weakly. A star marks what is adsorbed. Each fragment is alone in its cell on a clean face, where a film that grows is crowded and rough. Energies are electronic, with no zero-point energy unless they say so. The slab is Ru80, with its lowest 40 atoms held, in a cell of 1.35 nm² by 22.5 Å, with a dipole correction. Its k-mesh is 2×2 shifted for structures and 3×3 for energies, which are extrapolated from a Gaussian smearing of 0.2 eV. Each energy had a search for lower electronic states. rev-vdW-DF2's also tested for a magnet, and the other methods have spin only where it found one. Wavenumbers are with the slab held still, so by the reduced mass the stretch of a bond to one of its atoms is too low, by up to about half where that atom is much the lighter. Reactants and products are each at their lowest found, and apart, from runs that aren't among those timed here. Atoms count as bonded within 1.22 times the sum of their covalent radii plus 0.1 Å, and hollows of different stacking aren't told apart.", "search": "The learned potential PET-MAD began 36 scans and 80 guesses with the bonds half made, and refined the lowest, which it also tried at 24 other places. Another learned potential climbed from 32 copies of the lowest tops. A second search began from a low pose of SiH2OH* that DFT had relaxed. DFT tried 2 of the lowest paths, and a lower one may exist. Moves between sites and conformers are taken to be faster than the step. One calculator jumped between all these structures, which is the likely cause of any warning on its trajectory's energy.", "known_errors": ["Against 15 barriers of small molecules on Ru, Rh, Ir and NiAl, derived from measurements (three are those of functionals that match molecular beams, one of them RPBE), the mean absolute error was 0.41 eV (46% of the mean size) in rev-vdW-DF2, 0.50 (55%) in r²SCAN+rVV10, 0.35 (39%) in optB88-vdW and 0.16 (18%) in RPBE. On average rev-vdW-DF2 put the 7 from the gas 0.56 eV (77%) too low, the 5 splittings on the surface 0.29 eV (31%) too low and the 3 recombinations 0.28 eV (22%) too high. In rev-vdW-DF2, 29 differences between them of over 0.2 eV (0.87 on average) were 58% off, and 86% had the right sign. So rev-vdW-DF2 missed our pass mark (0.2 eV and 25%, with differences under 50% off and 85% right in sign). RPBE met it. Trends between faces are barely tested. No measured case had a halogen, a precursor or a large ligand, or was on Mo or a silicide.", "A random 162 steps were searched again on PET-MAD alone, about three times as hard and from another seed. In rev-vdW-DF2 its top was over 0.1 eV lower (about 14% of a typical barrier) in 24, and that much higher in 11. Only 10 of the lower ones were converged saddles that lead to the products, and those were at most 0.5 eV lower.", "As a test of the program alone, VASP made r²SCAN+rVV10 single points on the same structures for 1099 steps of smaller fragments without spin. Its barriers differed from our DFT code's by a mean 0.004 eV (0.6% of their mean size), and by at most 0.03."], "outcome": "The top is a saddle that was converged on DFT's forces, with a negative curvature along its mode. DFT relaxations from its two sides gave the structures before and after it. Those could stop at 0.05 eV/Å, so either may be a shelf and no true minimum.", "top_above_the_reactants_eV": {"rev-vdW-DF2": 1.02, "r²SCAN+rVV10": 1.15, "optB88-vdW": 0.95, "RPBE": 1.05, "range": "0.20 eV, 19% of their mean size (0.20 eV without RPBE)"}, "reaction_energy_eV": {"rev-vdW-DF2": -0.06, "r²SCAN+rVV10": 0.02, "optB88-vdW": -0.02, "RPBE": 0.16, "range": "0.22 eV, of values near zero (0.08 eV without RPBE)", "signs": "differ, but only by RPBE's"}, "rates": {"about": "By transition-state theory, at kT/h over the highest in free energy of the top and the two sides, with no tunnelling, diffusion or count of equivalent paths. Where two fragments meet, a constant is per site, and is to be multiplied by both coverages. The adsorbate's atoms vibrate harmonically on a rigid slab, with imaginary modes and those under 50 cm⁻¹ raised to that, which understates the entropy of what is loosely bound.", "°C": [200, 300, 400], "forward": {"rev-vdW-DF2_zero_point_change_to_the_top_eV": 0.0, "rev-vdW-DF2_prefactor_over_the_top_at_300_°C_per_s": "3.0e+12", "log10_rate_constant_per_s": {"rev-vdW-DF2": [1.7, 3.6, 4.9], "r²SCAN+rVV10": [0.3, 2.4, 3.9], "optB88-vdW": [2.4, 4.2, 5.4], "RPBE": [1.4, 3.3, 4.7], "range": [2.1, 1.8, 1.5], "range_without_RPBE": [2.1, 1.8, 1.5]}}, "backward": {"rev-vdW-DF2_zero_point_change_to_the_top_eV": 0.03, "rev-vdW-DF2_prefactor_over_the_top_at_300_°C_per_s": "5.4e+12", "log10_rate_constant_per_s": {"rev-vdW-DF2": [0.9, 3.0, 4.5], "r²SCAN+rVV10": [0.3, 2.5, 4.1], "optB88-vdW": [2.1, 4.0, 5.3], "RPBE": [2.9, 4.7, 5.9], "range": [2.6, 2.2, 1.8], "range_without_RPBE": [1.8, 1.5, 1.2]}}}, "in_rev-vdW-DF2": {"apart": {"SiH2OH*": "Si to 3 Ru; H to 1 Ru (×2)", "OH*": "O to 2 Ru", "SiH2*": "Si to 5 Ru; H to 1 Ru (×2)"}, "along_the_path": {"before": {"eV_against_the_top_on_the_structures_mesh": -0.66, "parting_O1–Si3_Å": 1.76, "bonded": "O to 1 Ru; Si to 3 Ru; H to 1 Ru"}, "top": {"eV_against_the_top_on_the_structures_mesh": 0.0, "parting_O1–Si3_Å": 2.41, "bonded": "O to 1 Ru; Si to 3 Ru; H to 1 Ru"}, "after": {"eV_against_the_top_on_the_structures_mesh": -0.65, "parting_O1–Si3_Å": 3.45, "bonded": "O to 2 Ru; Si to 3 Ru; H to 1 Ru"}}, "at_the_top": {"bonds_to_the_slab_Å": {"O1–Ru(s)": [2.04], "Si3–Ru(s)": [2.35, 2.35, 2.47], "H5–Ru(s)": [1.71]}, "own_bonds_Å": {"O1–H2": 0.98, "Si3–H4": 1.49, "Si3–H5": 1.83}, "bader_charge_e": -0.08, "bader_charges_e": {"O1": -1.06, "H2": 0.54, "Si3": 1.39, "H4": -0.61, "H5": -0.35}, "work_function_eV": {"clean": 4.87, "with_it": 4.76}, "d_band_centre_of_the_bonded_atoms_when_clean_eV": -1.39, "largest_move_of_a_slab_atom_Å": 0.15, "wavenumbers_cm-1": "209i 81 156 201 320 350 452 478 514 617 710 739 1654 2144 3604", "structure_Å": "O1 0.00 0.00 1.84; H2 -0.87 0.05 2.28; Si3 0.95 2.14 1.30; H4 1.42 2.12 2.71; H5 -0.31 3.42 1.62; Ru(s) -0.21 0.50 -0.12; Ru(s) 1.88 2.17 -0.86; Ru(s) -0.50 3.37 -0.08"}}, "doubts": ["Some of these results are doubtful; see the notes after them."], "notes_on_the_results": {"doubts": ["SiH2OH* is 0.35 eV higher in rev-vdW-DF2 in the lowest pose found with no bond past the usual limit."]}, "run_times": ["a search for a fragment's poses with the learned potential PET-MAD (85 atoms): 220 s on 16 vCPUs (AMD EPYC).", "a search for a step's saddles with the learned potential PET-MAD, 2 runs (85 atoms): 2,553 to 3,979 s each on 16 vCPUs (AMD EPYC).", "rev-vdW-DF2 search for a saddle and its ends in our DFT code, with the learned potential PET-MAD choosing the steps, 3 runs (85 atoms): 504 to 3,917 s each on 16 vCPUs (AMD EPYC, Intel Xeon).", "rev-vdW-DF2 relaxation of a slab in our DFT code (80 atoms): 45 s on 16 vCPUs (AMD EPYC).", "rev-vdW-DF2 single point on a slab in our DFT code, with a search for lower electronic states, 3 runs (80 to 85 atoms): 29 to 428 s each on 16 vCPUs (AMD EPYC).", "r²SCAN+rVV10 single point on a slab in our DFT code, with a search for lower electronic states, 2 runs (80 to 85 atoms): 156 to 198 s each on 16 vCPUs (AMD EPYC).", "optB88-vdW single point on a slab in our DFT code, with a search for lower electronic states, 2 runs (80 to 85 atoms): 54 to 55 s each on 16 vCPUs (AMD EPYC).", "RPBE single point on a slab in our DFT code, with a search for lower electronic states, 2 runs (80 to 85 atoms): 37 to 99 s each on 16 vCPUs (AMD EPYC, Intel Xeon).", "searches for saddles and their ends with a learned potential, and not DFT (85 atoms): 35 s on one shared H100.", "rev-vdW-DF2 force constants of an adsorbate by finite differences in our DFT code (85 atoms): 607 s on 16 vCPUs (AMD EPYC)."]}